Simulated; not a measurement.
{"formula": "Zr2IrPd", "space_group": "Amm2", "property": "relaxed structure and formation energy", "method": {"name": "r²SCAN", "program": "dft", "known_error": "On alloys and other crystals with few anions or none in our tests, it missed measured formation enthalpies by 0.05 eV per atom and volumes by 1.5% on average. Its competing phases and elements may have used any of our builds. Put on one zero, their energies agreed within 0.13 meV per atom in nine of ten, but about one magnetic run in fifty ended in another state."}, "notes": ["A learned potential took the relaxation's first steps, and DFT finished it. No distortion of lower symmetry was looked for, except any that an order of spins or orbitals brings, so the crystal may be unstable against one.", "The values with spin–orbit coupling rest on a further run, with no atom moved. All the others leave it out.", "The hull is built from a list of measured and predicted phases of these elements, in the same method. Most of those were relaxed by a learned potential and then loosely by DFT, which in a few left the potential's cell as it was.", "In our tests the cohesive energies of 22 transition metals missed by 0.4 eV per atom on average, and a compound carries its elements' errors in proportion.", "The states at the Fermi level are averaged over about 0.1 eV.", "A label such as Zr1 counts that element's sites, in the structure's order.", "The formation energy is relative to ω-Zr (lower in r²SCAN than its usual form), fcc Ir and fcc Pd (ferromagnetic in r²SCAN, unlike the real metal; the moments lower that metal by about 10 meV per Pd atom)."], "structure": {"cell": {"a": 4.401, "b": 3.263, "c": 10.337}, "sites": [["Zr", "2a", 0, 0, 0], ["Zr", "2b", 0.5, 0, 0.283], ["Ir", "2a", 0, 0, 0.7344], ["Pd", "2b", 0.5, 0, 0.5518]], "relaxed_in": "r²SCAN", "before_relaxation": {"source": "a calculated one from the Open Quantum Materials Database", "space_group": "Amm2", "cell": {"a": 4.406, "b": 3.303, "c": 10.376}, "sites": [["Zr", "2a", 0, 0, 0], ["Zr", "2b", 0.5, 0, 0.2846], ["Ir", "2a", 0, 0, 0.7358], ["Pd", "2b", 0.5, 0, 0.5538]]}}, "values": {"formation_energy_eV_per_atom": -0.845, "energy_above_hull_meV_per_atom": 18, "cohesive_energy_eV_per_atom": 6.5, "band_gap_eV": 0.0, "states_at_fermi_level_per_eV_per_atom": 0.8, "unenhanced_sommerfeld_coefficient_mJ_per_K2_per_mol_of_atoms": 1.89, "density_g_per_cm3": 10.76, "volume_Å3_per_atom": 18.56, "magnetic_order": "none", "formation_energy_with_spin_orbit_eV_per_atom": -0.84, "band_gap_with_spin_orbit_eV": 0.0, "states_at_fermi_level_with_spin_orbit_per_eV_per_atom": 0.79, "dimensions_of_bonding": 3, "is_polar": true, "nearest_neighbours_Å": {"Zr–Ir": 2.75, "Zr–Pd": 2.78}, "neighbours": {"Zr1": "3 Ir (1 at 2.75 and 2 at 2.92 Å), 4 Pd at 2.79 Å and 6 Zr (2 at 3.26 and 4 at 3.54 Å)", "Zr2": "3 Pd (1 at 2.78 and 2 at 2.89 Å), 4 Ir at 2.79 Å and 6 Zr (2 at 3.26 and 4 at 3.54 Å)", "Ir": "7 Zr (1 at 2.75, 4 at 2.79 and 2 at 2.92 Å), 2 Pd at 2.90 Å and 2 Ir at 3.26 Å", "Pd": "7 Zr (1 at 2.78, 4 at 2.79 and 2 at 2.89 Å), 2 Ir at 2.90 Å and 2 Pd at 3.26 Å"}, "lowest_mixture_of_other_formulas": [{"formula": "Zr4Ir3Pd", "space_group": "Pm", "share_of_atoms": 0.5, "formation_energy_eV_per_atom": -0.913, "structure_is_by_analogy": true}, {"formula": "Zr4IrPd3", "space_group": "Pm", "share_of_atoms": 0.5, "formation_energy_eV_per_atom": -0.776, "structure_is_by_analogy": true}], "energy_above_that_mixture_meV_per_atom": 0}, "notes_on_the_results": {"notes": ["The crystal lies 18 meV per atom above another structure of this formula, one built by analogy with a form of Zr₂IrZn, in space group P2_1/m. That structure has a formation energy of −0.863 eV per atom and 18.7 Å³ per atom, and is listed with 8 atoms in its primitive cell. On its own mesh of k-points, that structure's gap is zero in r²SCAN.", "No lower state came from starting with parallel or opposed spins."]}, "run_times": {"relaxation_and_ground_state": ["The learned potential PET-MAD, first guess at the structure, which DFT may not use (4 atoms): 14 s on 4 vCPUs (AMD EPYC).", "r²SCAN single point, 11 runs: from 9 s (4 atoms, 432 k-points, light settings) to 49 s (8 atoms, 240 k-points, spin-polarised, light settings) on 4 vCPUs (Intel Xeon), summing to 4.2 min.", "r²SCAN relaxation (4 atoms, 480 k-points, 7 steps): 23 s on 4 vCPUs (Intel Xeon).", "r²SCAN relaxation (4 atoms, 3,000 k-points, 6 steps): 32 s on 16 vCPUs (Intel Xeon).", "r²SCAN single point with band energies (4 atoms, 576 k-points, bands at 490 k-points): 26 s on 4 vCPUs (Intel Xeon).", "r²SCAN single point with density of states (4 atoms, 1,944 k-points): 27 s on 4 vCPUs (Intel Xeon).", "r²SCAN+SOC single point with density of states (4 atoms, 1,944 k-points): 18 s on 16 vCPUs (AMD EPYC).", "Together these used 36 vCPU-minutes."]}}